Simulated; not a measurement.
{"formula": "Ca3Al2Ge3", "space_group": "Cmcm", "property": "electric field gradients and quadrupole couplings", "method": {"name": "r²SCAN", "program": "dft", "known_error": "In our tests on 74 crystals, 83 quadrupole couplings of various elements lay typically 10% from the measured ones, and within 25% four times in five, though small ones can be far off."}, "notes": ["The gradients are for atoms at rest. Vzz is the tensor's principal value of largest size. A coupling is the size of eQVzz/h, for the isotope's tabulated quadrupole moment Q (Stone, IAEA, INDC(NDS)-0833, 2021). A site's number counts its element's sites in the structure's order."], "caution": "Some of these results are doubtful; see the notes after them.", "values": {"sites": {"Ca1": {"Vzz_1e21_V_per_m2": -2.71, "asymmetry": 0.17, "isotope": "43Ca", "quadrupole_coupling_size_MHz": 2.67, "highest_NQR_line_MHz": 0.571}, "Ca2": {"Vzz_1e21_V_per_m2": 2.03, "asymmetry": 0.28, "isotope": "43Ca", "quadrupole_coupling_size_MHz": 2.01, "highest_NQR_line_MHz": 0.426}, "Al": {"Vzz_1e21_V_per_m2": -0.78, "asymmetry": 0.82, "Vzz_axis": "along a", "isotope": "27Al", "quadrupole_coupling_size_MHz": 2.78, "highest_NQR_line_MHz": 0.757}, "Ge1": {"Vzz_1e21_V_per_m2": -11.4, "asymmetry": 0.13, "isotope": "73Ge", "quadrupole_coupling_size_MHz": 54.2, "highest_NQR_line_MHz": 9.03}, "Ge2": {"Vzz_1e21_V_per_m2": -2.91, "asymmetry": 0.71, "isotope": "73Ge", "quadrupole_coupling_size_MHz": 13.8, "highest_NQR_line_MHz": 2.2}}}, "structure": {"cell": {"a": 4.258, "b": 11.853, "c": 14.44}, "sites": [["Ca", "4c", 0, 0.1639, 0.25], ["Ca", "8f", 0, 0.4351, 0.1113], ["Al", "8f", 0, 0.261, 0.5906], ["Ge", "4c", 0, 0.8492, 0.25], ["Ge", "8f", 0, 0.127, 0.0507]], "relaxed_in": "r²SCAN", "starting_structure": "a calculated one from the Alexandria database"}, "ground_state": {"method": "r²SCAN", "program": "dft", "energy_above_hull_meV_per_atom": 53, "magnetic_order": "none"}, "notes_on_the_results": {"notes": ["By Löwdin's projections, Al's p orbital along the axis of Vzz holds 0.70 electrons, and the two across it 0.68 each on average. These counts move charge from anions to cations, so they compare only between sites with like neighbours, and to about 0.03 electron. In our tests an imbalance of under 0.2 electron followed the gradient poorly.", "At Ca1, Ca2, Ge1 and Ge2, a coarser mesh of k-points may change the gradient by up to a quarter, or by 0.04 × 10²¹ V/m² where it is small.", "Where the asymmetry is near 1, Vzz's sign and axis say little.", "The remaining notes are on the crystal's structure and ground state.", "The crystal lies 53 meV per atom above another structure of this formula, one from the Materials Project in space group Pnma.", "The ground state's bands, in r²SCAN, touch or overlap only slightly, and that functional can close a real gap."]}, "run_times": {"this_property": ["r²SCAN single point with electric field gradients, 2 runs (16 atoms): 26 s (288 k-points) and 28 s (576 k-points) on 16 vCPUs (Intel Xeon).", "r²SCAN single point (16 atoms, 288 k-points): 18 s on 16 vCPUs (Intel Xeon).", "Together these used 19 vCPU-minutes."]}}